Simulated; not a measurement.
{"formula": "GdLuO3", "space_group": "Pnma", "property": "electronic permittivity and Born charges", "method": {"name": "HSE06 perturbation theory, with the ions held, on the structure from r²SCAN, in its magnetic order", "program": "dft", "known_error": "In our tests of HSE06 on 15 magnetic insulators, beside four in which it gave no value or didn't finish, the electronic permittivity was typically 6% from the measured one, and no crystal's mean error was much over 10%, except in two compounds of Eu, whose values were 20 and 51% too high."}, "notes": ["The indices and the reflectance, at normal incidence, hold well below the gap and above the vibrations, and the polarisability is by Clausius and Mossotti's relation. A single permittivity is a mean over directions, and the single index and the reflectance follow from the mean electronic permittivity. The principal indices are listed lowest first, and the birefringence is their spread.", "Tensors have x along a and y in the plane of a and b, and a Born tensor is that of the atom at its site's listed position, with a row for each direction of the field. An element's sites are numbered in the structure's order.", "The structure's stability wasn't tested in HSE06.", "The remaining notes are on the crystal's structure and ground state.", "The gap in r²SCAN is typically 20 to 30% too narrow, by our tests.", "r²SCAN can choose the wrong magnetic order, or give one to a crystal that really has none."], "caution": "The crystal's structure or ground state is in some doubt; see the notes after the results.", "values": {"electronic_permittivity": 4.02, "refractive_index": 2.01, "principal_refractive_indices": [1.971, 2.019, 2.027], "birefringence": 0.056, "reflectance_below_the_gap": 0.112, "electronic_polarisability_Å3_per_formula_unit": 8.23, "electronic_permittivity_tensor": [[4.08, 0, 0], [0, 3.89, 0], [0, 0, 4.11]], "born_charges_e": [{"site": "Gd", "mean": 3.87, "tensor": [[4.06, 0, 0.13], [0, 3.46, 0], [0.28, 0, 4.09]]}, {"site": "Lu", "mean": 3.78, "tensor": [[3.83, -0.11, 0.18], [-0.11, 3.68, 0.18], [0.1, 0.15, 3.82]]}, {"site": "O1", "mean": -2.56, "tensor": [[-2.23, 0, -0.49], [0, -2.7, 0], [-0.5, 0, -2.75]]}, {"site": "O2", "mean": -2.54, "tensor": [[-2.83, 0.28, 0.24], [0.3, -2.22, 0.11], [0.22, 0.08, -2.58]]}]}, "structure": {"cell": {"a": 5.905, "b": 8.263, "c": 5.632}, "sites": [["Gd", "4c", 0.0563, 0.25, 0.4805], ["Lu", "4a", 0, 0, 0], ["O", "4c", 0.4319, 0.25, 0.6406], ["O", "8d", 0.191, 0.5742, 0.6874]], "relaxed_in": "r²SCAN", "starting_structure": "a calculated one from the Materials Project"}, "ground_state": {"method": "r²SCAN", "program": "dft", "energy_above_hull_meV_per_atom": 46, "magnetic_order": "antiferromagnetic"}, "notes_on_the_results": {"notes": ["The field's k-mesh was a little too coarse. So HSE06's response is corrected by half of the change that PBEsol shows from that mesh to a converged one, since HSE06's electronic permittivity changed by about that share in our tests. Uncorrected, the mean electronic permittivity is 4.00.", "The remaining notes are on the crystal's structure and ground state.", "Another structure of this formula, one built by analogy with a form of GdErO₃, in space group C2, lies 35 meV per atom below the crystal."]}, "run_times": {"this_property": ["HSE06 single point (20 atoms, 12 k-points, spin-polarised): 47 s on 16 vCPUs (AMD EPYC).", "HSE06 DFPT permittivity and Born charges with their ground state (20 atoms, 12 k-points, spin-polarised): 20 min on 16 vCPUs (AMD EPYC).", "PBEsol single point, 2 runs (20 atoms, spin-polarised): 25 s (36 k-points) and 93 s (150 k-points) on 4 vCPUs (AMD EPYC).", "PBEsol single point with band energies, 2 runs (20 atoms, 150 k-points, spin-polarised): 30 s (bands at 15 k-points) and 55 s (bands at 72 k-points) on 16 vCPUs (AMD EPYC).", "PBEsol DFPT permittivity and Born charges with their ground state, 2 runs (20 atoms, spin-polarised): 86 s (12 k-points) and 4.2 min (36 k-points, 144-point k-mesh for the field's response in a reduced basis) on 16 vCPUs (AMD EPYC).", "Together these used 7.5 vCPU-hours."]}}